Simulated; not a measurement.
{"formula": "Mn5Ge3", "space_group": "I4/mcm", "property": "orbital make-up of the electronic states", "method": {"name": "r²SCAN, with Löwdin's projections of the states", "program": "our DFT code", "known_error": "In our tests on 61 crystals, our DFT code and VASP agreed within 0.05 eV on a centre and 1 point on a share nine times in ten, but another choice of orbitals often changes a share by 10 to 60% of itself, and typically moves a centre by 0.1 eV, or by 0.3 for an early metal's d and 0.7 for a metal's p."}, "notes": ["Our DFT code projects the states on free atoms' orbitals, made orthogonal by Löwdin's method, and our own script averages over energy, so counts and shares are approximate.", "A shell's centre is the mean energy of the middle 80% of its filled states, over all its element's atoms, and its marks are the means around their 10% and 90% points. Its count includes its share of the bonds, so a formally empty shell has one too.", "Energies are from the Fermi level, and states are counted down to −12 eV, or −17 for Ge 4s and Ge 4p. A shell may have gaps between its marks, so its centre is a mean and needn't be a level. Weight in a distant band can pull a mark far out, and the centre too.", "Densities of states are of both spins, and are converged to about 5%, except beside narrow peaks and in dips. Those at the Fermi level are averaged over about 0.1 eV, so beside a steep edge they take in its tail.", "The rest of the states lies in shells that aren't named, such as most elements' outer s, or in no orbital, as between the atoms. Most metals' empty p shells aren't projected on, so their neighbours' counts and shares take in part of that weight.", "The remaining notes are on the crystal's structure and ground state.", "r²SCAN can give a metal moments that are too large, or that the real one lacks, and can choose the wrong order.", "r²SCAN's large moments on Mn made several metals' volumes over 5% too large in our tests."], "caution": "The crystal's structure or ground state is in some doubt; see the notes after the results.", "structure": {"cell": {"a": 9.571, "c": 5.131}, "sites": [["Mn", "4b", 0, 0.5, 0.25], ["Mn", "16k", 0.0753, 0.2258, 0], ["Ge", "4a", 0, 0, 0.25], ["Ge", "8h", 0.1628, 0.6628, 0]], "relaxed_in": "r²SCAN", "starting_structure": "a guess, made by putting other elements into another crystal's structure, and relaxing or resizing it with learned potentials"}, "values": {"filled_shells": {"Mn 3d": {"electrons_per_atom": 5.7, "centre_eV": -2.71, "lower_mark_eV": -4.5, "upper_mark_eV": -0.9}, "Ge 4s": {"electrons_per_atom": 1.5, "centre_eV": -9.28, "lower_mark_eV": -11.5, "upper_mark_eV": -3.9}, "Ge 4p": {"electrons_per_atom": 3.4, "centre_eV": -3.72, "lower_mark_eV": -6.8, "upper_mark_eV": -1.0}}, "states_at_the_fermi_level_per_eV_per_atom": 0.42, "mean_states_per_eV_per_atom_in_ranges_from_the_fermi_level": {"−1.5 to 0 eV": 0.66, "−0.3 to 0 eV": 0.55, "0 to 0.3 eV": 0.39, "0 to 1.5 eV": 0.57}, "shares_at_the_fermi_level_percent": {"Mn 3d": 74, "Ge 4p": 14, "Ge 4s": 1, "the rest": 10}, "states_at_the_fermi_level_per_eV_per_atom_of_its_element": {"Mn 3d": 0.5, "Ge 4s": 0.014, "Ge 4p": 0.16}}, "ground_state": {"method": "r²SCAN", "program": "our DFT code", "energy_above_hull_meV_per_atom": 22, "magnetic_order": "antiferromagnetic"}, "notes_on_the_results": {"notes": ["Within 1.5 eV of the Fermi level the density of states, per eV and atom and averaged over about 0.1 eV, is highest (0.97) at the lower end of that range. Within 1.5 eV of the Fermi level it is lowest (0.38) at +0.10 eV.", "The remaining notes are on the crystal's structure and ground state.", "The crystal lies 22 meV per atom above another structure of this formula, one from the Materials Project in space group P6_3/mcm.", "Against the structure on which the magnetic orders were first compared, the lowest one's relaxation strains the crystal by up to 2.5% and shifts atoms by up to 0.04 Å."]}, "run_times": {"this_property": ["Our DFT code, r²SCAN single point with density of states (32 atoms, 112 k-points, 637-point k-mesh for the density of states, spin-polarised): 2.8 min on 16 vCPUs (Intel Xeon)."]}}